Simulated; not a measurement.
{"material": "A free film of tetragonal (P4₂/nmc) HfO2 with (110) faces, 5 layers of cations thick, at its crystal's own lattice, bare", "series": ["A free film of tetragonal (P4₂/nmc) HfO2 with (110) faces, at its crystal's own lattice, bare. What changes is the thickness.", "A free film of HfO2 with faces that come from the fluorite cube's {100}, 5 layers of cations thick, at its crystal's own lattice, bare. What changes is the phase and its face.", "A free film of a compound in the phase tetragonal (P4₂/nmc) with (110) faces, 5 layers of cations thick, at its crystal's own lattice, bare. What changes is the compound."], "method": "Plane-wave PAW DFT in VASP 6.6.1, with static nuclei and a 600 eV cutoff, on a neutral periodic film of Hf10O20 with 14 Å of vacuum and a dipole correction. It was cut from the crystal's r²SCAN+rVV10 structure (indexed on a cell of 3.565, 3.565 and 5.157 Å at 90.0°, 90.0° and 90.0°), with a face of 5.042 × 5.157 Å at 90.0°. Energies are on a 2×2 k-mesh that is shifted off Γ. Levels are on a 2×2 one with Γ, which can miss a band's edge, and so are HSE06's energies, as differences from r²SCAN+rVV10's. One-shot HSE06 is HSE06's energy and levels on r²SCAN+rVV10's orbitals, without self-consistency. There is no vibrational energy, substrate or electrode. The learned potential PET-MAD, with an electrostatic term of ours, relaxed 145 arrangements of a face on 1 cut between the layers of cations, with the inside held, and then 35 whole films. It also relaxed 21 starts made from the forms that like films take at another thickness or strain, in a smaller cell or in a like compound. With steps from PET-MAD, r²SCAN+rVV10 relaxed 8 structures, and this is the lowest that keeps the phase. The others ended -1.14, -1.28, -1.90, -1.96, -2.08, -2.09 and -2.44 eV from it. One that only DFT keeps may have little or no barrier against leaving its phase. No larger cell was searched, and no other phase unless this film or a like one fell into it. It was held to the symmetry that it was cut with. The other functionals' values are single points on that structure and on its crystal's. Quantum ESPRESSO's are from its version 7.5, on PseudoDojo's norm-conserving files at 90 Ry. By our own marks, a film keeps its phase if at most a twentieth of its middle layers' bonds break, as few are new, and as vectors they lie within 0.3 Å of the crystal's on average, and keep 40% of the differences between their lengths. A bond that moves by over 1.2 Å counts as broken.", "known_errors": ["r²SCAN+rVV10's bare surface energies, as means over Wulff shapes, against 17 measured on oxides, nearly all by calorimetry on powders: 28% off on average (our mark is 25%), and 7 are too large in size; the changes between them are 79% off (mark 50%), and 37 of 49 go the right way. This missed our marks. The measurements disagree too: monoclinic ZrO2 has 3.45 J/m² by its heat of solution (Radha et al., 2009), and 1.93 by that of adsorbing water (Drazin and Castro, 2015).", "r²SCAN+rVV10's shifts of the outer atoms, against 18 from diffraction on TiO2, Al2O3, MgO and ZnO: 64% off on average (our mark is 40%), and 12 are too large in size; 16 of 18 have the right sign. This missed our marks.", "The crystals' ionisation energies in HSE06, one-shot or self-consistent, against 9 from photoemission on oxides and GaN: 7% off on average (our mark is 10%), and 3 are too large in size; the changes between them are 71% off (mark 50%), and 24 of 27 go the right way. This missed our marks.", "A search with twice the effort, from another seed, found a lower form, by over 0.02 J/m², in 0 of 40 bare films that keep their phase. The largest gain was 0.00 J/m², or 0% of their mean surface energy.", "The records give the forms so found, but a film with no such start may have missed as much.", "In PBEsol, Quantum ESPRESSO's energies for each area differ from VASP's by 1.1% on average, in 82 of our bare films.", "On average over the 348 of our bare HfO2 films that had both, one-shot HSE06 differs from self-consistent HSE06 by 0.3% in the energy for each area, +0.05 eV (+0.6%) in the ionisation energy and +0.13 eV (+2.5%) in the gap.", "Another code, our DFT code, with its own PAW files, puts the polar, antipolar and tetragonal crystals' r²SCAN+rVV10 energies over the monoclinic's within 2.1 meV per cation of VASP's, and within 3.5%."], "thickness_at_the_crystal's_density_nm": 1.26, "r²SCAN+rVV10_phase": "Of the 32 bonds that its middle has as cut, it has broken 0, and it has made 0 new. As vectors they lie 0.14 Å from the crystal's, and have 106% of the differences between their lengths. The coordination there is 6.3. So it keeps its phase, but only while its symmetry is held. Without its symmetry, the lowest film that was found lies 2.44 eV a cell (244 meV per cation) lower in r²SCAN+rVV10, at the same lattice. Of the 32 bonds that that one's middle has as cut, it has broken 4, and it has made 0 new. As vectors they lie 0.74 Å from the crystal's, and have -0% of the differences between their lengths. The coordination there is 6.5. So it has left its phase, as it was cut. Of the compound's crystals that we calculated, each turned and strained to fit, the nearest to its middle is monoclinic (P2₁/c), with the atoms a root-mean-square 0.14 Å off, and the next is non-polar orthorhombic (Pbcn), at 0.34 Å.", "energies": {"about": "The film's energy over that of its crystal, for the area of its two faces, so it's their mean.", "surface_energy_J_per_m2": {"r²SCAN+rVV10": 2.373, "r²SCAN": 2.089, "PBEsol": 2.006, "LDA": 2.332, "one-shot HSE06": 1.954, "HSE06": 1.95, "PBEsol in Quantum ESPRESSO": 2.017, "spread_as_percent_of_the_main_value": 18}, "the_compound's_usual_phase": "monoclinic (P2₁/c)", "the_film's_energy_over_that_phase's_crystal_meV_per_cation": {"r²SCAN+rVV10": 897.9, "r²SCAN": 825.5, "PBEsol": 786.0, "LDA": 871.5, "one-shot HSE06": 789.6, "HSE06": 787.6}, "its_own_crystal's_part_of_that_meV_per_cation": {"r²SCAN+rVV10": 127.8, "r²SCAN": 147.5, "PBEsol": 134.8, "LDA": 114.6, "one-shot HSE06": 155.5, "HSE06": 154.7}}, "r²SCAN+rVV10_stress": {"about": "The film's stress beyond its crystal's, as the mean of its two faces. It's positive where a face would shrink, and x is along the cell's first axis.", "surface_stress_N_per_m": {"xx": 4.31, "yy": 5.65, "xy": 6.44}}, "levels_eV": {"the_top's_vacuum_over_the_bottom's": {"r²SCAN+rVV10": 0.0, "r²SCAN": 0.0, "PBEsol": 0.0, "LDA": 0.0, "HSE06": 0.0}, "about_the_edges": "Against the vacuum beside each face. The film's own edges are its last filled and first empty levels, wherever in the film they lie. The crystal's edges are those of the bulk, placed by the mean potential at the middle layers' cations, so they leave out surface states and confinement.", "the_film's_own_edges": {"r²SCAN+rVV10": {"top": {"ionisation_energy": 7.48, "electron_affinity": 3.6}, "bottom": {"ionisation_energy": 7.48, "electron_affinity": 3.6}, "gap": 3.87}, "one-shot HSE06": {"top": {"ionisation_energy": 8.25, "electron_affinity": 3.11}, "bottom": {"ionisation_energy": 8.25, "electron_affinity": 3.11}, "gap": 5.14}, "HSE06": {"top": {"ionisation_energy": 8.2, "electron_affinity": 3.18}, "bottom": {"ionisation_energy": 8.2, "electron_affinity": 3.18}, "gap": 5.02}}, "the_crystal's_edges": {"r²SCAN+rVV10": {"top": {"ionisation_energy": 8.28, "electron_affinity": 3.11}, "bottom": {"ionisation_energy": 8.28, "electron_affinity": 3.11}, "gap": 5.17}, "one-shot HSE06": {"top": {"ionisation_energy": 8.99, "electron_affinity": 2.65}, "bottom": {"ionisation_energy": 8.99, "electron_affinity": 2.65}, "gap": 6.34}, "HSE06": {"top": {"ionisation_energy": 9.02, "electron_affinity": 2.77}, "bottom": {"ionisation_energy": 9.02, "electron_affinity": 2.77}, "gap": 6.24}}}, "r²SCAN+rVV10_structure": {"about": "Coordinations are Hoppe's effective ones, with their weighted bond lengths. An anion's charge is Bader's, with its hydrogens'. A face's anions are those down to 1.2 Å under its outer layer of cations.", "space_group_within_0.05_A": "P2/c", "its_cut_leaves_two_like_faces": true, "the_crystal": {"coordination": 6.8, "bond_A": 2.143, "bader_charge_e": 2.67, "anions": ["8 O on 4 cations at 2.21 Å, -1.33 e"]}, "layers_of_cations_from_the_top": {"coordination": [5.0, 6.4, 6.3, 6.4, 5.0], "bond_A": [2.073, 2.141, 2.127, 2.141, 2.073], "bader_charge_e": [2.59, 2.67, 2.66, 2.67, 2.59]}, "spacings_between_them_A": [2.583, 2.552, 2.552, 2.583], "their_changes_from_the_crystal's_percent": [2.5, 1.2, 1.2, 2.5], "each_face's_anions_and_any_foreign_ones_inside": {"top": ["2 O on 2 cations at 2.04 Å, -1.27 e", "2 O on 4 cations at 2.24 Å, -1.34 e"], "bottom": ["2 O on 2 cations at 2.04 Å, -1.27 e", "2 O on 4 cations at 2.24 Å, -1.34 e"]}, "cell_A": [[5.042, 0.0, 0.0], [0.0, 5.157, 0.0], [0.0, 0.0, 26.2]], "fractional_positions": {"O": "0.2518 0.7445 0.7320; 0.7482 0.2555 0.7320; 0.7505 0.7770 0.6587; 0.2495 0.2230 0.6587; 0.7688 0.2866 0.6355; 0.2312 0.7134 0.6355; 0.2403 0.2933 0.5537; 0.7597 0.7067 0.5537; 0.2495 0.8101 0.5446; 0.7505 0.1899 0.5446; 0.7495 0.3101 0.4554; 0.2505 0.6899 0.4554; 0.7403 0.7933 0.4463; 0.2597 0.2067 0.4463; 0.2688 0.7866 0.3645; 0.7312 0.2134 0.3645; 0.2505 0.2770 0.3413; 0.7495 0.7230 0.3413; 0.2482 0.7555 0.2680; 0.7518 0.2445 0.2680", "Hf": "0.5000 0.0000 0.6990; 0.0000 0.5000 0.6930; 0.0000 0.0000 0.5976; 0.5000 0.5000 0.5972; 0.0000 0.5000 0.5039; 0.5000 0.0000 0.4961; 0.0000 0.0000 0.4028; 0.5000 0.5000 0.4024; 0.5000 0.0000 0.3070; 0.0000 0.5000 0.3010"}}, "run_times": ["a search of the faces with the learned potential PET-MAD, 2 runs (30 atoms): 333 to 587 s each on 16 vCPUs (AMD EPYC).", "relaxations with the learned potential PET-MAD, 3 runs (30 atoms): 47 to 101 s each on 8 vCPUs (AMD EPYC, Intel Xeon).", "a film's PBEsol single point in Quantum ESPRESSO (30 atoms): 244 s on 16 vCPUs (AMD EPYC).", "a crystal's PBEsol single point in Quantum ESPRESSO (12 atoms): 43 s on 8 vCPUs (AMD EPYC)."]}